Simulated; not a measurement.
{"formula": "Sr3P", "space_group": "R-3m", "property": "orbital make-up of the electronic states", "method": {"name": "r²SCAN+rVV10, with Löwdin's projections of the states", "program": "our DFT code", "known_error": "In our tests on 61 crystals, our DFT code and VASP agreed within 0.05 eV on a centre and 1 point on a share nine times in ten, but another choice of orbitals often changes a share by 10 to 60% of itself, and typically moves a centre by 0.1 eV, or by 0.3 for an early metal's d and 0.7 for a metal's p."}, "notes": ["Our DFT code projects the states on free atoms' orbitals, made orthogonal by Löwdin's method, and our own script averages over energy, so counts and shares are approximate."], "caution": "Some of these results are doubtful; see the notes after them.", "structure": {"cell": {"a": 4.428, "c": 32.376}, "sites": [["Sr", "3a", 0, 0, 0], ["Sr", "6c", 0, 0, 0.2149], ["P", "3b", 0, 0, 0.5]], "relaxed_in": "r²SCAN+rVV10", "starting_structure": "a calculated one from the Alexandria database"}, "values": {"filled_shells": null, "shares_at_the_fermi_level_percent": null}, "ground_state": {"method": "r²SCAN+rVV10", "program": "our DFT code", "energy_above_hull_meV_per_atom": 75, "magnetic_order": "ferromagnetic", "kind_of_order_is_decided_in_this_method": false}, "notes_on_the_results": {"notes": ["A run for this analysis departs from the ground state's: a moment differs by 0.71 μB. So one of the two isn't converged, or they are in different states. For that reason its figures, which follow, don't count as the crystal's values. Filled states per atom, of the shells that this analysis covers, with their centre, and in brackets their mean energies around the 10% and the 90% mark: P 3p, 5.0 electrons at −1.74 eV (−2.53 to −1.13). Energies are from the Fermi level, and states are counted down to −17 eV. A shell may have gaps between its marks, and a little weight in a distant band can pull either one far out.", "A run for this analysis departs from the ground state's: a moment differs by 0.71 μB. So one of the two isn't converged, or they are in different states. For that reason its figures, which follow, don't count as the crystal's values. States at the Fermi level, per eV and per atom of each element: Sr 4d 0.427 and P 3p 0.111. So the states there are 68% Sr 4d, 6% P 3p and 26% in other orbitals. The d shell of Sr is wide enough to take in part of its neighbours' states, so its share can be too high. All the states, of both spins, per eV and atom: 0.473 at the Fermi level. Below it they average 0.599 over 0.3 eV and 0.651 over 1.5 eV, and above it 0.817 and 0.998. Averaged over about 0.1 eV, the curve that gives those means has 0.760 at its own Fermi level, so the figures at the Fermi level depend much on how the states are smeared and sampled. Within 1.5 eV of the Fermi level, and averaged over about 0.1 eV, that density is highest (1.72) at +1.00 eV. It is lowest (0.27) at −1.00 eV.", "The remaining notes are on the crystal's structure and ground state.", "The magnetic order is undecided, since no order with opposed spins was tried. DFT often gives a metal weak moments that the real one lacks, so this one's may not be real."]}, "run_times": {"this_property": ["Our DFT code, r²SCAN+rVV10 single point with density of states, 8 runs (4 atoms, 17×17×17 k-mesh for the density of states, spin-polarised): from 52 s (9×9×9 k-mesh) to 2.6 min (14×14×14 k-mesh) on 16 vCPUs (AMD EPYC), summing to 11 min.", "Of these, the runs added for the analysis of the shells (methods run: r²SCAN+rVV10) used 83 vCPU-minutes.", "Of these, the runs added for the analysis of the Fermi level (methods run: r²SCAN+rVV10) used 97 vCPU-minutes.", "A calculation may also rest on runs that weren't added for it."]}}